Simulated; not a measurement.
{"series": "The residual resistivity of amorphous Ru–Ta–C with Ru:Ta about 3:2", "what_changes": "the share of C", "about": "These values are gathered from the members' own records, and the series may have further members that aren't given here. A pair of members is compared in the methods that have both. The methods disagree on it if two put it in opposite orders, each by more than any stated margin, and it's otherwise too close to tell if one is within that margin. Signs are counted likewise. A percentage is null where the mean size is within the margin. Agreement between methods doesn't show that they're right.", "quantities": [{"quantity": "the residual resistivity, in µΩ·cm", "methods_and_checks": ["The Kubo–Greenwood formula on plane-wave DFT in VASP, with our own extrapolation from an added scattering rate η to none, in three glasses of about 140 atoms that a learned potential quenched, with their atoms at rest after relaxations by a learned potential and then PBEsol. The cells' scatter leaves a value unsure by several per cent or more, in all the methods alike, so close members' order is unsure. We haven't tested the size of the glass's cell, or the speed of its quench. This method missed its lab check on glasses. r²SCAN (or PBEsol, for one with moments) was off by a factor of 1.5 on average, where our limit for passing is 1.35, against the measured resistivities of 14 amorphous alloys of transition metals with Si, Al or N. It was too low for 12 of them, and sevenfold too low for the richest in Si. It also put two of Ti with Si in the wrong order, among three pairs that differ only in composition. All were of two elements, only one had N, and none had Cu, Ru, Rh, Ir, B, C, O or two transition metals."], "members": [{"member": "10.0 at.% C", "r²SCAN": 150.0, "PBEsol": 141.0, "LDA": 139.0}, {"member": "25.0 at.% C", "r²SCAN": 189.0, "PBEsol": 176.0, "LDA": 173.0}, {"member": "40.0 at.% C", "note": "Up to 17 of a cell's light atoms ended within 1.6 Å of another, and so are bonded to each other.", "r²SCAN": 217.0, "PBEsol": 207.0, "LDA": 205.0}], "agreement": {"margin": 10.0, "all methods": {"on_each_member's_sign": {"agree": 3, "disagree": 0}, "on_each_pair's_order": {"agree": 3, "disagree": 0}}, "PBEsol against r²SCAN": {"on_each_member's_sign": {"agree": 3, "disagree": 0}, "on_each_pair's_order": {"agree": 3, "disagree": 0}, "mean_difference": -10.7, "mean_absolute_difference_as_percent_of_the_mean_size": 5.8, "mean_absolute_difference_in_changes_between_members_as_percent_of_their_mean_size": 6.0}, "LDA against r²SCAN": {"on_each_member's_sign": {"agree": 3, "disagree": 0}, "on_each_pair's_order": {"agree": 3, "disagree": 0}, "mean_difference": -13.0, "mean_absolute_difference_as_percent_of_the_mean_size": 7.0, "mean_absolute_difference_in_changes_between_members_as_percent_of_their_mean_size": 7.5}}}]}